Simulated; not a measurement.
{"formula": "Ag6Ge2O7", "space_group": "P2_1", "property": "band gap", "method": {"name": "HSE06, without phonons or spin–orbit coupling, but for the values that name the coupling", "program": "dft", "known_error": "In our tests on 80 compounds of Cu or Ag, HSE06 missed the measured gap by 0.35 eV on average, and was usually too narrow."}, "notes": ["Coordinates of k are in the reciprocal axes of the conventional cell."], "caution": "The crystal's structure or ground state is in some doubt; see the notes after the results.", "values": {"band_gap_eV": 1.15, "gap_type": "indirect", "valence_top_at": "zone-boundary point k = (0.5, 0, −0.5)", "conduction_bottom_at": "Γ", "least_direct_gap_eV": 1.31, "least_direct_gap_at": "Γ", "band_gap_with_spin_orbit_eV": 1.13}, "structure": {"cell": {"a": 5.397, "b": 10.104, "c": 15.996, "beta": 90.42}, "sites": [["Ag", "2a", 0.1911, -0.0048, 0.1735], ["Ag", "2a", 0.2026, 0.3278, 0.5734], ["Ag", "2a", 0.2284, 0.2889, 0.0844], ["Ag", "2a", 0.2202, 0.9861, 0.678], ["Ag", "2a", 0.2019, 0.7812, 0.8123], ["Ag", "2a", 0.1977, 0.7715, 0.5511], ["Ag", "2a", 0.2205, 0.4987, 0.4234], ["Ag", "2a", 0.2214, 0.5286, 0.7055], ["Ag", "2a", 0.2418, 0.7828, 0.3479], ["Ag", "2a", 0.2018, 0.7288, 0.0143], ["Ag", "2a", 0.2198, 0.5, 0.1958], ["Ag", "2a", 0.3215, 0.4793, 0.9241], ["Ge", "2a", 0.211, 0.2513, 0.7956], ["Ge", "2a", 0.2554, 0.0344, 0.9351], ["Ge", "2a", 0.2706, 0.0549, 0.4702], ["Ge", "2a", 0.2766, 0.2389, 0.3045], ["O", "2a", -0.0008, 0.1672, 0.7311], ["O", "2a", 0.053, 0.3425, 0.8742], ["O", "2a", 0.0503, 0.7288, 0.6895], ["O", "2a", 0.0545, 0.5501, 0.5427], ["O", "2a", 0.0692, 0.5388, 0.0683], ["O", "2a", 0.3652, 0.1193, 0.5662], ["O", "2a", 0.3778, 0.097, 0.028], ["O", "2a", 0.3569, 0.8695, 0.9236], ["O", "2a", 0.393, 0.1684, 0.2137], ["O", "2a", 0.3714, 0.4056, 0.3119], ["O", "2a", 0.3882, 0.8948, 0.4554], ["O", "2a", 0.3835, 0.1249, 0.8494], ["O", "2a", 0.4093, 0.1563, 0.3917], ["O", "2a", 0.4175, 0.3509, 0.7411]], "relaxed_in": "r²SCAN", "starting_structure": "a measured one from the Crystallography Open Database"}, "ground_state": {"method": "r²SCAN", "program": "dft", "energy_above_hull_meV_per_atom": 17, "band_gap_eV": 0.28, "magnetic_order": "none"}, "notes_on_the_results": {"notes": ["The gap with spin–orbit coupling is HSE06's, less the 0.02 eV that the coupling takes from the gap in r²SCAN on this structure.", "The remaining notes are on the crystal's structure and ground state.", "The crystal's relaxation moved far from the starting structure."]}, "run_times": {"this_property": ["HSE06 single point with band energies (60 atoms, 6 k-points, bands at 6 k-points): 93 s on 32 vCPUs (Intel Xeon).", "r²SCAN+SOC single point with band energies (60 atoms, 20 k-points, with a search for the band edges over many further k-points): 17 min on 16 vCPUs (Intel Xeon).", "Together these used 5.3 vCPU-hours.", "Of these, the runs added for a study of the band edges with spin–orbit coupling (methods run: r²SCAN+SOC) used 4.5 vCPU-hours.", "A calculation may also rest on runs that weren't added for it."]}}